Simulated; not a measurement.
{"property": "how strain changes a hop's barrier", "host": "diamond", "formula": "C", "defect": "an interstitial Fe", "symbol": "Fe_i", "method": "Plane-wave PAW DFT, in a supercell of 256 sites with one k-point away from Γ, Gaussian smearing of 0.01 eV and no symmetry, at 0 K and without vibrations, dispersion or spin–orbit coupling. The starts are the lowest form and the highest saddle of the lowest path for long-range travel that a search with elastic bands had found in r²SCAN, without strain and with an older build. r²SCAN relaxed the atoms to 0.005 eV/Å without strain, and to 0.01 at each strain of the series. The saddle, to twice those forces, came from a minimum-mode search that tested its curvature and order once but not its ends, and was mostly followed by relaxations across that mode and our own Newton steps along it. HSE06 and PBEsol each moved the atoms again, without strain. Each method has its own lattice and elastic constants, and its cutoff's middle is 570 eV in r²SCAN, 390 eV in HSE06 and 390 eV in PBEsol. Each relaxed cell was searched for lower electronic states, with an open shell's net spin held. A strained one starts from the unstrained structure and magnetic order, so another form may come lower under strain. Dipoles come from the stress less the perfect supercell's, averaged over the defect's own symmetry.", "known_error": "This kind missed its check against measurements. The main methods missed five measured migration volumes, all small, by 93% of their mean size on average. Only one was in a host with a gap, germanium, where r²SCAN has the right sign but over twice the size. No saddle's anisotropy was checked. A migration volume can depend on the supercell's size, mostly in oxides and Ge. In r²SCAN a larger supercell changed 13 of 77 migration volumes by over 10% and 0.5 Å³, with a median of 19% among those. Ten of them were among the 32 in oxides, and two among the five in Ge.", "definitions": "Strain and stress are positive in tension. The conventional cell's a lies along x and its b in the plane of x and y, and tensors are listed as xx, yy, zz, yz, xz and xy. The elastic dipole is minus the formation energy's slope in the strain, with the atoms' chemical potentials fixed. The relaxation volume is that energy's slope in the pressure, where 1 Å³ is 6.24 meV/GPa. It's the crystal's change of volume at a fixed number of sites. An atom's listed neighbours are only its nearest, and may leave out bonds that are over about a tenth longer. The barrier is the saddle's energy over the lowest form's, which needn't lie beside it, and leaves out the defect's formation. The migration dipole is the saddle's less the mean over the lowest form's orientations, and a positive migration volume means that pressure raises the barrier. Under biaxial strain the crystal is a film on the named plane with a free face, and under uniaxial stress a bar along the named direction with free sides, both by linear elasticity. Planes or directions that are alike in r²SCAN are listed apart where another method tells them apart. They may be alike only by chance. Otherwise that method's state has less symmetry, or a slight distortion was averaged away in r²SCAN, and then which of them is singled out is arbitrary. Slopes are for the printed orientation under each equivalent plane or direction. The series takes at each sign the one that lowers the energy most, as if the defect could turn, and does so for the form and the saddle separately, so it gives the easiest copy of this hop, which needn't be enough for long-range travel. The barrier's slopes hold only while a strain splits the lowest form's orientations by less than kT.", "notes": ["Another form lay within 0.15 eV of the lowest, and could fall below it under strain.", "This charge needn't be the stable one at a given Fermi level.", "At a biaxial strain of +1% in r²SCAN, the saddle may have changed its form, as its energy is 24 meV lower than the stresses account for.", "At some strains the program doubted the state or energy of the saddle (changed_orbitals)."], "host_crystal": {"space_group": "Fd-3m", "a_b_c_Å": {"HSE06": [3.545, 3.545, 3.545]}, "volume_per_atom_Å3": {"HSE06": 5.57}, "bulk_modulus_GPa": {"HSE06": 471}, "band_gap_eV": {"HSE06": 5.33}, "gap_under_pressure_meV_per_GPa": {"HSE06": 5.3}}, "lowest_form": {"charge": 0, "net_spin_μB": 2, "elastic_dipole_eV": {"HSE06": [42.1, 45.3, 45.3, -25.6, -6.6, 6.6]}, "relaxation_volume_Å3": {"HSE06": 15.0}}, "saddle": {"charge": 0, "net_spin_μB": 2, "elastic_dipole_eV": {"HSE06": [46.6, 50.5, 50.5, -14.4, -13.8, -13.8]}, "relaxation_volume_Å3": {"HSE06": 16.7}}, "hop": {"largest_moves_between_its_ends": "Fe by (-0.9, -0.6, -0.9) Å", "barrier_eV": {"HSE06": 0.69}, "migration_dipole_eV": {"HSE06": [2.4, 6.3, 6.3, -14.4, -13.8, -13.8]}, "migration_volume_Å3": {"HSE06": 1.7}, "classical_rates_with_an_assumed_prefactor_of_1e13_per_s": {"at_400_°C": {"log10_of_hops_per_s": {"HSE06": 7.8}, "factor_at_1_GPa_of_pressure": {"HSE06": 0.83}, "range_of_the_methods_in_decades": 5.3}, "at_1000_°C": {"log10_of_hops_per_s": {"HSE06": 10.3}, "factor_at_1_GPa_of_pressure": {"HSE06": 0.91}, "range_of_the_methods_in_decades": 2.8}}}, "agreement_of_the_methods": "Each of the defect's volumes and slopes has 3 methods. Of the 9 that aren't close to zero, they agree on every sign, and their range is a median 10% of the largest size.", "run_times": ["r²SCAN relaxation and search for lower states of the perfect supercell, in the DFT code (256 atoms): 198 s on 8 vCPUs (AMD EPYC).", "r²SCAN relaxation and search for lower states, in the DFT code (257 atoms): 250 s on 8 vCPUs (AMD EPYC).", "r²SCAN relaxations and searches for lower states under strain of the perfect supercell, in the DFT code, 7 runs (256 atoms): 145 to 278 s each on 8 vCPUs (AMD EPYC, Intel Xeon).", "r²SCAN relaxations and searches for lower states under strain, in the DFT code (257 atoms): 2,674 s on 8 vCPUs (Intel Xeon).", "r²SCAN saddle search and search for lower states, in the DFT code (257 atoms): 3,144 s on 8 vCPUs (Intel Xeon).", "r²SCAN saddle searches and searches for lower states under strain, in the DFT code (257 atoms): 26,770 s on 8 vCPUs (Intel Xeon).", "HSE06 relaxation and search for lower states of the perfect supercell, in the DFT code (256 atoms): 571 s on 8 vCPUs (AMD EPYC).", "HSE06 relaxation and search for lower states, in the DFT code (257 atoms): 1,670 s on 8 vCPUs (Intel Xeon).", "HSE06 saddle search and search for lower states, in the DFT code (257 atoms): 4,402 s on 8 vCPUs (Intel Xeon).", "PBEsol relaxation and search for lower states of the perfect supercell, in the DFT code (256 atoms): 39 s on 8 vCPUs (AMD EPYC).", "PBEsol relaxation and search for lower states, in the DFT code (257 atoms): 128 s on 8 vCPUs (Intel Xeon).", "PBEsol saddle search and search for lower states, in the DFT code (257 atoms): 639 s on 8 vCPUs (Intel Xeon)."]}